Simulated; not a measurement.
{"formula": "AgAsS2", "space_group": "R-3", "property": "orbital make-up of the electronic states", "method": {"name": "r²SCAN, with Löwdin's projections of the states", "program": "our DFT code", "known_error": "In our tests on 61 crystals, our DFT code and VASP agreed within 0.05 eV on a centre and 1 point on a share nine times in ten, but another choice of orbitals often changes a share by 10 to 60% of itself, and typically moves a centre by 0.1 eV, or by 0.3 for an early metal's d and 0.7 for a metal's p."}, "notes": ["Our DFT code projects the states on free atoms' orbitals, made orthogonal by Löwdin's method, and our own script averages over energy, so counts and shares are approximate.", "A shell's centre is the mean energy of the middle 80% of its filled states, over all its element's atoms, and its marks are the means around their 10% and 90% points. Its count includes its share of the bonds, so a formally empty shell has one too.", "Energies are from the valence-band top, and states are counted down to −12 eV, or −17 for As 4s, As 4p and S 3p. A shell may have gaps between its marks, so its centre is a mean and needn't be a level. Weight in a distant band can pull a mark far out, and the centre too.", "The shares of the highest filled and the lowest empty state are means over any states that are degenerate with them. Those within 0.3 eV can differ, since a flatter band nearby can outweigh that state.", "The rest of the states lies in shells that aren't named, such as most elements' outer s, or in no orbital, as between the atoms. Most metals' empty p shells aren't projected on, so their neighbours' counts and shares take in part of that weight.", "The remaining notes are on the crystal's structure and ground state.", "r²SCAN puts Cu's and Ag's filled d levels too high, so such a compound's gap is typically 0.6 to 1.1 eV too narrow, and can close."], "structure": {"cell": {"a": 13.924, "c": 9.473}, "sites": [["Ag", "18f", -0.0013, 0.4144, 0.1805], ["As", "18f", 0.0443, 0.8801, 0.7995], ["S", "18f", 0.0244, 0.5839, 0.329], ["S", "18f", 0.0424, 0.8811, 0.3161]], "relaxed_in": "r²SCAN", "starting_structure": "a measured one from the Crystallography Open Database"}, "values": {"filled_shells": {"Ag 4d": {"electrons_per_atom": 9.9, "centre_eV": -2.98, "lower_mark_eV": -4.2, "upper_mark_eV": -1.4}, "As 4s": {"electrons_per_atom": 1.8, "centre_eV": -10.54, "lower_mark_eV": -15.3, "upper_mark_eV": -2.7}, "As 4p": {"electrons_per_atom": 2.8, "centre_eV": null, "lower_mark_eV": null, "upper_mark_eV": -1.4}, "S 3p": {"electrons_per_atom": 4.6, "centre_eV": -3.09, "lower_mark_eV": -6.4, "upper_mark_eV": -0.6}}, "shares_within_0.3_eV_of_the_valence_band_top_percent": {"S 3p": 65, "Ag 4d": 23, "As 4p": 6, "As 4s": 2, "the rest": 4}, "shares_within_0.3_eV_of_the_conduction_band_bottom_percent": {"As 4p": 37, "S 3p": 37, "As 4s": 6, "Ag 4d": 2, "the rest": 17}, "shares_of_the_highest_filled_state_percent": {"S 3p": 67, "Ag 4d": 23, "As 4p": 5, "As 4s": 1, "the rest": 4}, "shares_of_the_lowest_empty_state_percent": {"As 4p": 40, "S 3p": 36, "As 4s": 6, "Ag 4d": 2, "the rest": 17}}, "ground_state": {"method": "r²SCAN", "program": "our DFT code", "energy_above_hull_meV_per_atom": 0, "magnetic_order": "none"}, "notes_on_the_results": {"notes": ["Part of As 4p lies far down, among the s bands, which pull its lower mark down to −12.5 eV, and can pull its centre too, which comes out at −4.69 eV, so neither is given as a value."]}, "run_times": {"this_property": ["Our DFT code, r²SCAN single point with density of states (24 atoms, 4×4×4 k-mesh, 8×8×8 k-mesh for the density of states): 50 s on 16 vCPUs (AMD EPYC)."]}}